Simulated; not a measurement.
{"series": "Core levels of the products of the adsorption of SiH3(NMe2) on the metals, nitrides and oxides that meet in selective deposition", "what_changes": "the surface", "about": "These values are gathered from the members' own records, and the series may have further members that aren't given here. A pair of members is compared in the methods that have both. The methods disagree on it if two put it in opposite orders, each by more than any stated margin, and it's otherwise too close to tell if one is within that margin. Signs are counted likewise. A percentage is null where the mean size is within the margin. Agreement between methods doesn't show that they're right.", "quantities": [{"quantity": "Si 2p3/2 binding energy from the Fermi level, in eV", "methods_and_checks": ["Plane-wave PAW DFT in VASP 6.6.1, as the difference of total energies with and without a core hole, corrected on a surface for the hole's periodic images. Each functional takes the same structure, which r²SCAN+rVV10 in our DFT code relaxed, mostly from a learned potential's proposal. Each element's binding energies are tied to one measured line, so the functionals' agreement on their size shows little, and it's their changes between members that test them. The runs have a frozen core, and on our test molecules r²SCAN's 2p shifts of Al, Si, P and S were on average 6 to 7% larger than all-electron PySCF's, by up to 0.6 eV, and some metals' were off by as large a share or more. A small shift whose initial- and final-state parts nearly cancel can be off by a larger one. A member with unlike atoms of an element gives the sort that its note names. Unless the quantity names an element, that atom can be of another element from one member to the next, as the one that binds comes first. Outside metals each face has its own zero, its vacuum level, so a change of binding energy between faces includes that of their potentials, and spectra wouldn't show it as it stands. Members can differ in their site and coverage, and their own records have the known errors."], "members": [{"member": "bare Ru(0001)", "note": "2p3/2 of Si in C2H6NSi, bonded to N, and to 3 Ru of the surface; its sort is unchecked against measurements", "r²SCAN": 99.54, "RPBE": 99.58, "PBEsol": 99.65}, {"member": "Ru(0001), with a quarter layer of O in hcp hollows (2×2)", "note": "2p3/2 of Si in C2H7NSi, bonded to N and H, and to 3 Ru of the surface; its sort is unchecked against measurements", "r²SCAN": 99.78, "RPBE": 99.82, "PBEsol": 99.87}, {"member": "bare Mo(110)", "note": "2p3/2 of Si in C2H6NSi, bonded to N, and to 3 Mo of the surface; its sort is unchecked against measurements", "r²SCAN": 99.08, "RPBE": 99.16, "PBEsol": 99.27}, {"member": "Mo(110), with half a layer of O in threefold hollows (2×1)", "note": "2p3/2 of Si in C2H8NSi, bonded to 2 H and N, and to O of the surface; its sort is unchecked against measurements", "r²SCAN": 101.81, "RPBE": 101.76, "PBEsol": 101.67}], "agreement": {"margin": 0.1, "all methods": {"on_each_member's_sign": {"agree": 4, "disagree": 0}, "on_each_pair's_order": {"agree": 6, "disagree": 0}}, "RPBE against r²SCAN": {"on_each_member's_sign": {"agree": 4, "disagree": 0}, "on_each_pair's_order": {"agree": 6, "disagree": 0}, "mean_difference": 0.0275, "mean_absolute_difference_as_percent_of_the_mean_size": 0.1, "mean_absolute_difference_in_changes_between_members_as_percent_of_their_mean_size": 4.6}, "PBEsol against r²SCAN": {"on_each_member's_sign": {"agree": 4, "disagree": 0}, "on_each_pair's_order": {"agree": 6, "disagree": 0}, "mean_difference": 0.0625, "mean_absolute_difference_as_percent_of_the_mean_size": 0.1, "mean_absolute_difference_in_changes_between_members_as_percent_of_their_mean_size": 12.0}}}, {"quantity": "shift from free SiH3(NMe2)'s Si bonded to 3 H and N, in eV", "methods_and_checks": ["Plane-wave PAW DFT in VASP 6.6.1, as the difference of total energies with and without a core hole, corrected on a surface for the hole's periodic images. Each functional takes the same structure, which r²SCAN+rVV10 in our DFT code relaxed, mostly from a learned potential's proposal. Each element's binding energies are tied to one measured line, so the functionals' agreement on their size shows little, and it's their changes between members that test them. The runs have a frozen core, and on our test molecules r²SCAN's 2p shifts of Al, Si, P and S were on average 6 to 7% larger than all-electron PySCF's, by up to 0.6 eV, and some metals' were off by as large a share or more. A small shift whose initial- and final-state parts nearly cancel can be off by a larger one. A member with unlike atoms of an element gives the sort that its note names. Unless the quantity names an element, that atom can be of another element from one member to the next, as the one that binds comes first. Outside metals each face has its own zero, its vacuum level, so a change of binding energy between faces includes that of their potentials, and spectra wouldn't show it as it stands. Members can differ in their site and coverage, and their own records have the known errors."], "members": [{"member": "bare Ru(0001)", "note": "2p3/2 of Si in C2H6NSi, bonded to N, and to 3 Ru of the surface; counted from free SiH3(NMe2)'s Si bonded to 3 H and N; its sort is unchecked against measurements", "r²SCAN": -2.12, "RPBE": -2.21, "PBEsol": -1.86}, {"member": "Ru(0001), with a quarter layer of O in hcp hollows (2×2)", "note": "2p3/2 of Si in C2H7NSi, bonded to N and H, and to 3 Ru of the surface; counted from free SiH3(NMe2)'s Si bonded to 3 H and N; its sort is unchecked against measurements", "r²SCAN": -1.72, "RPBE": -1.82, "PBEsol": -1.51}, {"member": "bare Mo(110)", "note": "2p3/2 of Si in C2H6NSi, bonded to N, and to 3 Mo of the surface; counted from free SiH3(NMe2)'s Si bonded to 3 H and N; its sort is unchecked against measurements", "r²SCAN": -2.99, "RPBE": -3.06, "PBEsol": -2.67}, {"member": "Mo(110), with half a layer of O in threefold hollows (2×1)", "note": "2p3/2 of Si in C2H8NSi, bonded to 2 H and N, and to O of the surface; counted from free SiH3(NMe2)'s Si bonded to 3 H and N; its sort is unchecked against measurements", "r²SCAN": 0.2, "RPBE": 0.0, "PBEsol": 0.14}], "agreement": {"margin": 0.1, "all methods": {"on_each_member's_sign": {"agree": 3, "disagree": 0, "too_close_to_tell": 1}, "on_each_pair's_order": {"agree": 6, "disagree": 0}}, "RPBE against r²SCAN": {"on_each_member's_sign": {"agree": 3, "disagree": 0, "too_close_to_tell": 1}, "on_each_pair's_order": {"agree": 6, "disagree": 0}, "mean_difference": -0.115, "mean_absolute_difference_as_percent_of_the_mean_size": 6.5, "mean_absolute_difference_in_changes_between_members_as_percent_of_their_mean_size": 4.0}, "PBEsol against r²SCAN": {"on_each_member's_sign": {"agree": 4, "disagree": 0}, "on_each_pair's_order": {"agree": 6, "disagree": 0}, "mean_difference": 0.183, "mean_absolute_difference_as_percent_of_the_mean_size": 12.1, "mean_absolute_difference_in_changes_between_members_as_percent_of_their_mean_size": 11.9}}}, {"quantity": "N 1s binding energy from the Fermi level, in eV", "methods_and_checks": ["Plane-wave PAW DFT in VASP 6.6.1, as the difference of total energies with and without a core hole, corrected on a surface for the hole's periodic images. Each functional takes the same structure, which r²SCAN+rVV10 in our DFT code relaxed, mostly from a learned potential's proposal. Each element's binding energies are tied to one measured line, so the functionals' agreement on their size shows little, and it's their changes between members that test them. The runs have a frozen core, and on our test molecules r²SCAN's 2p shifts of Al, Si, P and S were on average 6 to 7% larger than all-electron PySCF's, by up to 0.6 eV, and some metals' were off by as large a share or more. A small shift whose initial- and final-state parts nearly cancel can be off by a larger one. A member with unlike atoms of an element gives the sort that its note names. Unless the quantity names an element, that atom can be of another element from one member to the next, as the one that binds comes first. Outside metals each face has its own zero, its vacuum level, so a change of binding energy between faces includes that of their potentials, and spectra wouldn't show it as it stands. Members can differ in their site and coverage, and their own records have the known errors."], "members": [{"member": "bare Ru(0001)", "note": "1s of N in C2H6NSi, bonded to 2 C and Si; its sort is unchecked against measurements", "r²SCAN": 398.38, "RPBE": 398.43, "PBEsol": 398.52}, {"member": "Ru(0001), with a quarter layer of O in hcp hollows (2×2)", "note": "1s of N in C2H7NSi, bonded to 2 C and Si; its sort is unchecked against measurements", "r²SCAN": 398.61, "RPBE": 398.66, "PBEsol": 398.75}, {"member": "bare Mo(110)", "note": "1s of N in C2H6NSi, bonded to 2 C and Si; its sort is unchecked against measurements", "r²SCAN": 398.34, "RPBE": 398.38, "PBEsol": 398.48}, {"member": "Mo(110), with half a layer of O in threefold hollows (2×1)", "note": "1s of N in C2H8NSi, bonded to 2 C and Si, and to Mo of the surface; its sort is unchecked against measurements", "r²SCAN": 399.24, "RPBE": 399.28, "PBEsol": 399.35}], "agreement": {"margin": 0.1, "all methods": {"on_each_member's_sign": {"agree": 4, "disagree": 0}, "on_each_pair's_order": {"agree": 5, "disagree": 0, "too_close_to_tell": 1}}, "RPBE against r²SCAN": {"on_each_member's_sign": {"agree": 4, "disagree": 0}, "on_each_pair's_order": {"agree": 5, "disagree": 0, "too_close_to_tell": 1}, "mean_difference": 0.045, "mean_absolute_difference_as_percent_of_the_mean_size": 0.0, "mean_absolute_difference_in_changes_between_members_as_percent_of_their_mean_size": 1.4}, "PBEsol against r²SCAN": {"on_each_member's_sign": {"agree": 4, "disagree": 0}, "on_each_pair's_order": {"agree": 5, "disagree": 0, "too_close_to_tell": 1}, "mean_difference": 0.133, "mean_absolute_difference_as_percent_of_the_mean_size": 0.0, "mean_absolute_difference_in_changes_between_members_as_percent_of_their_mean_size": 3.1}}}, {"quantity": "shift from free SiH3(NMe2)'s N bonded to 2 C and Si, in eV", "methods_and_checks": ["Plane-wave PAW DFT in VASP 6.6.1, as the difference of total energies with and without a core hole, corrected on a surface for the hole's periodic images. Each functional takes the same structure, which r²SCAN+rVV10 in our DFT code relaxed, mostly from a learned potential's proposal. Each element's binding energies are tied to one measured line, so the functionals' agreement on their size shows little, and it's their changes between members that test them. The runs have a frozen core, and on our test molecules r²SCAN's 2p shifts of Al, Si, P and S were on average 6 to 7% larger than all-electron PySCF's, by up to 0.6 eV, and some metals' were off by as large a share or more. A small shift whose initial- and final-state parts nearly cancel can be off by a larger one. A member with unlike atoms of an element gives the sort that its note names. Unless the quantity names an element, that atom can be of another element from one member to the next, as the one that binds comes first. Outside metals each face has its own zero, its vacuum level, so a change of binding energy between faces includes that of their potentials, and spectra wouldn't show it as it stands. Members can differ in their site and coverage, and their own records have the known errors."], "members": [{"member": "bare Ru(0001)", "note": "1s of N in C2H6NSi, bonded to 2 C and Si; counted from free SiH3(NMe2)'s N bonded to 2 C and Si; its sort is unchecked against measurements", "r²SCAN": -0.92, "RPBE": -1.01, "PBEsol": -0.81}, {"member": "Ru(0001), with a quarter layer of O in hcp hollows (2×2)", "note": "1s of N in C2H7NSi, bonded to 2 C and Si; counted from free SiH3(NMe2)'s N bonded to 2 C and Si; its sort is unchecked against measurements", "r²SCAN": -0.52, "RPBE": -0.63, "PBEsol": -0.45}, {"member": "bare Mo(110)", "note": "1s of N in C2H6NSi, bonded to 2 C and Si; counted from free SiH3(NMe2)'s N bonded to 2 C and Si; its sort is unchecked against measurements", "r²SCAN": -1.37, "RPBE": -1.49, "PBEsol": -1.29}, {"member": "Mo(110), with half a layer of O in threefold hollows (2×1)", "note": "1s of N in C2H8NSi, bonded to 2 C and Si, and to Mo of the surface; counted from free SiH3(NMe2)'s N bonded to 2 C and Si; its sort is unchecked against measurements", "r²SCAN": -0.01, "RPBE": -0.13, "PBEsol": 0.0}], "agreement": {"margin": 0.1, "all methods": {"on_each_member's_sign": {"agree": 3, "disagree": 0, "too_close_to_tell": 1}, "on_each_pair's_order": {"agree": 6, "disagree": 0}}, "RPBE against r²SCAN": {"on_each_member's_sign": {"agree": 3, "disagree": 0, "too_close_to_tell": 1}, "on_each_pair's_order": {"agree": 6, "disagree": 0}, "mean_difference": -0.11, "mean_absolute_difference_as_percent_of_the_mean_size": 15.6, "mean_absolute_difference_in_changes_between_members_as_percent_of_their_mean_size": 2.2}, "PBEsol against r²SCAN": {"on_each_member's_sign": {"agree": 3, "disagree": 0, "too_close_to_tell": 1}, "on_each_pair's_order": {"agree": 6, "disagree": 0}, "mean_difference": 0.0675, "mean_absolute_difference_as_percent_of_the_mean_size": 9.6, "mean_absolute_difference_in_changes_between_members_as_percent_of_their_mean_size": 6.9}}}, {"quantity": "C 1s binding energy from the Fermi level, in eV", "methods_and_checks": ["Plane-wave PAW DFT in VASP 6.6.1, as the difference of total energies with and without a core hole, corrected on a surface for the hole's periodic images. Each functional takes the same structure, which r²SCAN+rVV10 in our DFT code relaxed, mostly from a learned potential's proposal. Each element's binding energies are tied to one measured line, so the functionals' agreement on their size shows little, and it's their changes between members that test them. The runs have a frozen core, and on our test molecules r²SCAN's 2p shifts of Al, Si, P and S were on average 6 to 7% larger than all-electron PySCF's, by up to 0.6 eV, and some metals' were off by as large a share or more. A small shift whose initial- and final-state parts nearly cancel can be off by a larger one. A member with unlike atoms of an element gives the sort that its note names. Unless the quantity names an element, that atom can be of another element from one member to the next, as the one that binds comes first. Outside metals each face has its own zero, its vacuum level, so a change of binding energy between faces includes that of their potentials, and spectra wouldn't show it as it stands. Members can differ in their site and coverage, and their own records have the known errors."], "members": [{"member": "bare Ru(0001)", "note": "1s of C in C2H6NSi, bonded to 3 H and N; its own record has a doubt; its sort is unchecked against measurements. With a hole in every cell the work function is under 2 eV, so the species probably draws too many electrons.", "r²SCAN": 285.79, "RPBE": 285.82, "PBEsol": 285.71}, {"member": "Ru(0001), with a quarter layer of O in hcp hollows (2×2)", "note": "1s of C in C2H7NSi, bonded to 3 H and N; its own record has a doubt; its sort is unchecked against measurements. With a hole in every cell the work function is under 2 eV, so the species probably draws too many electrons.", "r²SCAN": 285.92, "RPBE": 286.02, "PBEsol": 285.88}, {"member": "bare Mo(110)", "note": "1s of C in C2H6NSi, bonded to 3 H and N; its own record has a doubt; its sort is unchecked against measurements. With a hole in every cell the work function is under 2 eV, so the species probably draws too many electrons.", "r²SCAN": 285.81, "RPBE": 285.82, "PBEsol": 285.74}, {"member": "Mo(110), with half a layer of O in threefold hollows (2×1)", "note": "1s of C in C2H8NSi, bonded to 3 H and N; its sort is unchecked against measurements", "r²SCAN": 285.79, "RPBE": 285.8, "PBEsol": 285.7}], "agreement": {"margin": 0.1, "all methods": {"on_each_member's_sign": {"agree": 4, "disagree": 0}, "on_each_pair's_order": {"agree": 3, "disagree": 0, "too_close_to_tell": 3}}, "RPBE against r²SCAN": {"on_each_member's_sign": {"agree": 4, "disagree": 0}, "on_each_pair's_order": {"agree": 3, "disagree": 0, "too_close_to_tell": 3}, "mean_difference": 0.0375, "mean_absolute_difference_as_percent_of_the_mean_size": 0.0, "mean_absolute_difference_in_changes_between_members_as_percent_of_their_mean_size": null}, "PBEsol against r²SCAN": {"on_each_member's_sign": {"agree": 4, "disagree": 0}, "on_each_pair's_order": {"agree": 3, "disagree": 0, "too_close_to_tell": 3}, "mean_difference": -0.07, "mean_absolute_difference_as_percent_of_the_mean_size": 0.0, "mean_absolute_difference_in_changes_between_members_as_percent_of_their_mean_size": null}}}, {"quantity": "shift from free SiH3(NMe2)'s C bonded to 3 H and N, in eV", "methods_and_checks": ["Plane-wave PAW DFT in VASP 6.6.1, as the difference of total energies with and without a core hole, corrected on a surface for the hole's periodic images. Each functional takes the same structure, which r²SCAN+rVV10 in our DFT code relaxed, mostly from a learned potential's proposal. Each element's binding energies are tied to one measured line, so the functionals' agreement on their size shows little, and it's their changes between members that test them. The runs have a frozen core, and on our test molecules r²SCAN's 2p shifts of Al, Si, P and S were on average 6 to 7% larger than all-electron PySCF's, by up to 0.6 eV, and some metals' were off by as large a share or more. A small shift whose initial- and final-state parts nearly cancel can be off by a larger one. A member with unlike atoms of an element gives the sort that its note names. Unless the quantity names an element, that atom can be of another element from one member to the next, as the one that binds comes first. Outside metals each face has its own zero, its vacuum level, so a change of binding energy between faces includes that of their potentials, and spectra wouldn't show it as it stands. Members can differ in their site and coverage, and their own records have the known errors."], "members": [{"member": "bare Ru(0001)", "note": "1s of C in C2H6NSi, bonded to 3 H and N; counted from free SiH3(NMe2)'s C bonded to 3 H and N; its own record has a doubt; its sort is unchecked against measurements. With a hole in every cell the work function is under 2 eV, so the species probably draws too many electrons.", "r²SCAN": -0.71, "RPBE": -0.79, "PBEsol": -0.65}, {"member": "Ru(0001), with a quarter layer of O in hcp hollows (2×2)", "note": "1s of C in C2H7NSi, bonded to 3 H and N; counted from free SiH3(NMe2)'s C bonded to 3 H and N; its own record has a doubt; its sort is unchecked against measurements. With a hole in every cell the work function is under 2 eV, so the species probably draws too many electrons.", "r²SCAN": -0.42, "RPBE": -0.43, "PBEsol": -0.35}, {"member": "bare Mo(110)", "note": "1s of C in C2H6NSi, bonded to 3 H and N; counted from free SiH3(NMe2)'s C bonded to 3 H and N; its own record has a doubt; its sort is unchecked against measurements. With a hole in every cell the work function is under 2 eV, so the species probably draws too many electrons.", "r²SCAN": -1.11, "RPBE": -1.21, "PBEsol": -1.06}, {"member": "Mo(110), with half a layer of O in threefold hollows (2×1)", "note": "1s of C in C2H8NSi, bonded to 3 H and N; counted from free SiH3(NMe2)'s C bonded to 3 H and N; its sort is unchecked against measurements", "r²SCAN": -0.66, "RPBE": -0.78, "PBEsol": -0.68}], "agreement": {"margin": 0.1, "all methods": {"on_each_member's_sign": {"agree": 4, "disagree": 0}, "on_each_pair's_order": {"agree": 5, "disagree": 0, "too_close_to_tell": 1}}, "RPBE against r²SCAN": {"on_each_member's_sign": {"agree": 4, "disagree": 0}, "on_each_pair's_order": {"agree": 5, "disagree": 0, "too_close_to_tell": 1}, "mean_difference": -0.0775, "mean_absolute_difference_as_percent_of_the_mean_size": 10.7, "mean_absolute_difference_in_changes_between_members_as_percent_of_their_mean_size": 16.5}, "PBEsol against r²SCAN": {"on_each_member's_sign": {"agree": 4, "disagree": 0}, "on_each_pair's_order": {"agree": 5, "disagree": 0, "too_close_to_tell": 1}, "mean_difference": 0.04, "mean_absolute_difference_as_percent_of_the_mean_size": 6.9, "mean_absolute_difference_in_changes_between_members_as_percent_of_their_mean_size": 13.2}}}, {"quantity": "shift from the substrate's own line, of a surface atom that the species has changed, in eV", "methods_and_checks": ["Plane-wave PAW DFT in VASP 6.6.1, as the difference of total energies with and without a core hole, corrected on a surface for the hole's periodic images. Each functional takes the same structure, which r²SCAN+rVV10 in our DFT code relaxed, mostly from a learned potential's proposal. Each element's binding energies are tied to one measured line, so the functionals' agreement on their size shows little, and it's their changes between members that test them. The runs have a frozen core, and on our test molecules r²SCAN's 2p shifts of Al, Si, P and S were on average 6 to 7% larger than all-electron PySCF's, by up to 0.6 eV, and some metals' were off by as large a share or more. A small shift whose initial- and final-state parts nearly cancel can be off by a larger one. A member with unlike atoms of an element gives the sort that its note names. Unless the quantity names an element, that atom can be of another element from one member to the next, as the one that binds comes first. Outside metals each face has its own zero, its vacuum level, so a change of binding energy between faces includes that of their potentials, and spectra wouldn't show it as it stands. Members can differ in their site and coverage, and their own records have the known errors."], "members": [{"member": "bare Ru(0001)", "note": "3d5/2 of surface Ru bonded to H and 9 Ru, and to Si of the species; its sort is unchecked against measurements", "r²SCAN": -0.38, "RPBE": -0.37, "PBEsol": -0.38}, {"member": "Ru(0001), with a quarter layer of O in hcp hollows (2×2)", "note": "3d5/2 of surface Ru bonded to H and 9 Ru, and to Si of the species; its sort is unchecked against measurements", "r²SCAN": -0.3, "RPBE": -0.28, "PBEsol": -0.3}, {"member": "bare Mo(110)", "note": "3d5/2 of surface Mo bonded to H and 10 Mo, and to Si of the species; its sort is unchecked against measurements", "r²SCAN": -0.24, "RPBE": -0.25, "PBEsol": -0.26}, {"member": "Mo(110), with half a layer of O in threefold hollows (2×1)", "note": "3d5/2 of surface Mo bonded to O and 10 Mo, and to N of the species; its sort is unchecked against measurements", "r²SCAN": 0.0, "RPBE": -0.04, "PBEsol": -0.02}], "agreement": {"margin": 0.1, "all methods": {"on_each_member's_sign": {"agree": 3, "disagree": 0, "too_close_to_tell": 1}, "on_each_pair's_order": {"agree": 4, "disagree": 0, "too_close_to_tell": 2}}, "RPBE against r²SCAN": {"on_each_member's_sign": {"agree": 3, "disagree": 0, "too_close_to_tell": 1}, "on_each_pair's_order": {"agree": 4, "disagree": 0, "too_close_to_tell": 2}, "mean_difference": -0.005, "mean_absolute_difference_as_percent_of_the_mean_size": 8.7, "mean_absolute_difference_in_changes_between_members_as_percent_of_their_mean_size": 16.7}, "PBEsol against r²SCAN": {"on_each_member's_sign": {"agree": 3, "disagree": 0, "too_close_to_tell": 1}, "on_each_pair's_order": {"agree": 4, "disagree": 0, "too_close_to_tell": 2}, "mean_difference": -0.01, "mean_absolute_difference_as_percent_of_the_mean_size": 4.3, "mean_absolute_difference_in_changes_between_members_as_percent_of_their_mean_size": 6.7}}}]}